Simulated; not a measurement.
{"formula": "K3USb2Se6", "space_group": "C2/m", "property": "relaxed structure and formation energy", "method": {"name": "r²SCAN+rVV10", "program": "dft", "known_error": "On compounds of Pa to Cm in our tests, with or without rVV10, it missed over 50 measured formation enthalpies by 0.07 to 0.08 eV per atom and 147 volumes by 2.2% on average. Its competing phases and elements may have used any of our builds. Put on one zero, their energies agreed within 0.13 meV per atom in nine of ten, but about one magnetic run in fifty ended in another state."}, "notes": ["A learned potential took the relaxation's first steps, and DFT finished it. No distortion of lower symmetry was looked for, except any that an order of spins or orbitals brings, so the crystal may be unstable against one.", "The values with spin–orbit coupling rest on a further run, with no atom moved and the spins started along c. All the others leave it out. With Pa to Cm we haven't tested the coupling's effect on the formation energy against measurement, and it can differ much between functionals and between programs.", "The hull is built from a list of measured and predicted phases of these elements, in the same method. Most of those were relaxed by a learned potential and then loosely by DFT, which in a few left the potential's cell as it was.", "In our tests the cohesive energies of Th to Cm missed by up to 1 eV per atom.", "A label such as K1 counts that element's sites, in the structure's order.", "The formation energy is relative to bcc K, α-U, rhombohedral Sb and trigonal Se.", "Our list of phases has no other structure of this formula, so none was compared.", "A partly filled 5f shell has several states in r²SCAN, and a calculation can end in one that is up to 0.1 eV per atom above the lowest, with another gap and another ranking of the magnetic orders.", "The moments on uranium are the spins alone, without the orbital moment, which opposes the spin and is usually as large or larger. The real moments on uranium, and their order, may be quite different, or they may vanish.", "Uranium has no stable isotope, so this crystal is radioactive.", "Its gap is called direct or indirect in the zone of the magnetic cell, which is twice as large as the crystal's primitive cell and folds its bands. r²SCAN puts the filled 5f levels of uranium too high and the empty ones too low, so the real gap may be much wider than r²SCAN's.", "Its band edges weren't searched for again with spin–orbit coupling, so its gap with that may be too wide. Its two gaps alone don't show whether spin–orbit coupling has inverted the bands.", "With spin–orbit coupling a gap in r²SCAN+rVV10 is usually too narrow, unless the bands are inverted, so it needn't be nearer the real one than the gap without.", "r²SCAN+rVV10 can choose the wrong magnetic order, or give one to a crystal that really has none."], "values": {"formation_energy_eV_per_atom": -1.074, "energy_above_hull_meV_per_atom": 42, "cohesive_energy_eV_per_atom": 3.62, "band_gap_eV": 0.3, "gap_is_direct": false, "least_direct_gap_eV": 0.31, "density_g_per_cm3": 5.03, "volume_Å3_per_atom": 29.49, "magnetic_order": "antiferromagnetic", "kind_of_order_is_decided_in_this_method": true, "net_moment_μB_per_formula_unit": 0.0, "formation_energy_with_spin_orbit_eV_per_atom": -1.058, "band_gap_with_spin_orbit_eV": 0.12, "dimensions_of_bonding": 3, "is_polar": false, "nearest_neighbours_Å": {"Sb–Se": 2.91, "U–Se": 2.95, "K–Se": 3.26}, "neighbours": {"K1": "6 Se (2 at 3.26 and 4 at 3.30 Å) [KSe₆ octahedron, angles 80 to 100°]", "K2": "6 Se (2 at 3.26 and 4 at 3.30 Å) [KSe₆ octahedron, angles 80 to 100°]", "U": "6 Se at 2.95 Å [USe₆ octahedron, angles 86 to 94°]", "Sb": "6 Se at 2.91 Å [SbSe₆ octahedron, angles 86 to 93°]", "Se1": "2 Sb at 2.91 Å, 1 U at 2.95 Å and 3 K (1 at 3.26 and 2 at 3.30 Å)", "Se2": "2 Sb at 2.91 Å, 1 U at 2.95 Å and 3 K (1 at 3.26 and 2 at 3.30 Å)"}, "lowest_mixture_of_other_formulas": [{"formula": "K2USe3", "space_group": "C2/m", "share_of_atoms": 0.5, "formation_energy_eV_per_atom": -1.606, "structure_is_by_analogy": true}, {"formula": "K2Sb4Se7", "space_group": "C2/c", "share_of_atoms": 0.361, "formation_energy_eV_per_atom": -0.616, "structure_is_by_analogy": true}, {"formula": "KSbSe2", "space_group": "P-1", "share_of_atoms": 0.111, "formation_energy_eV_per_atom": -0.814, "structure_is_from": "the Materials Project"}, {"formula": "Sb", "share_of_atoms": 0.028}], "energy_above_that_mixture_meV_per_atom": 42}, "structure": {"cell": {"a": 7.36, "b": 12.748, "c": 7.933, "beta": 108.02}, "sites": [["K", "2a", 0, 0, 0], ["K", "4g", 0, 0.3328, 0], ["U", "2d", 0, 0.5, 0.5], ["Sb", "4h", 0, 0.1667, 0.5], ["Se", "4i", 0.2327, 0, 0.7106], ["Se", "8j", 0.2389, 0.3312, 0.7102]], "relaxed_in": "r²SCAN+rVV10", "before_relaxation": {"source": "a calculated one from the Alexandria database", "space_group": "C2/m", "cell": {"a": 7.468, "b": 12.93, "c": 8.007, "beta": 108.05}, "sites": [["K", "2a", 0, 0, 0], ["K", "4g", 0, 0.3303, 0], ["U", "2d", 0, 0.5, 0.5], ["Sb", "4h", 0, 0.1663, 0.5], ["Se", "4i", 0.2373, 0, 0.7061], ["Se", "8j", 0.2337, 0.3343, 0.7051]]}}, "notes_on_the_results": {"notes": ["Through its 6 Se, U shares edges with 6 Sb. Through its 6 Se, Sb shares edges with 3 U and 3 Sb. That count leaves out K."]}, "run_times": {"relaxation_and_ground_state": ["The learned potential PET-OMat, first guess at the structure, which DFT may not use (12 atoms): 11 s on 4 vCPUs (AMD EPYC).", "r²SCAN+rVV10 single point (12 atoms, 3×3×3 k-mesh, spin-polarised): 37 s on 4 vCPUs (AMD EPYC).", "r²SCAN+rVV10 single point, 7 runs (spin-polarised): from 15 s (12 atoms, 63 k-points, light settings) to 47 s (12 atoms, 128 k-points) on 16 vCPUs, summing to 3.5 min.", "r²SCAN+rVV10 relaxation (12 atoms, 4×4×4 k-mesh, spin-polarised, 6 steps): 3.2 min on 16 vCPUs (Intel Xeon).", "r²SCAN+rVV10 relaxation (24 atoms, 32 k-points, spin-polarised, 4 steps): 6.1 min on 32 vCPUs (AMD EPYC).", "r²SCAN+rVV10 single point (12 atoms, 63 k-points, light settings): 8 s on 4 vCPUs (AMD EPYC).", "r²SCAN+rVV10 single point, 3 runs (24 atoms, spin-polarised): from 18 s (32 k-points, light settings) to 57 s (75 k-points) on 16 vCPUs (AMD EPYC), summing to 1.8 min.", "r²SCAN+rVV10 relaxation, with its SCF unconverged (24 atoms, 32 k-points, spin-polarised): 2.8 min on 16 vCPUs (AMD EPYC).", "r²SCAN+rVV10 single point with band energies, 3 runs (24 atoms, spin-polarised): from 36 s (24 k-points, bands at 12 k-points) to 1.9 min (75 k-points, bands at 141 k-points) on 16 vCPUs (AMD EPYC), summing to 3.7 min.", "r²SCAN+rVV10+SOC single point with band energies (24 atoms, 24 k-points, bands at 12 k-points): 2.6 min on 16 vCPUs (AMD EPYC).", "Together these used 8.0 vCPU-hours."]}}